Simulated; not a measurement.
{"formula": "CuZn2AlS4", "space_group": "I-42m", "property": "point defect", "of": {"defect": "In on Zn's site"}, "method": {"name": "r²SCAN supercell at one k-point, searched from several starting structures in PBEsol, corrected for its size, and set against HSE06's band edges", "program": "VASP 6.6.1, with our DFT code for the band edges and the permittivity, and pydefect 0.10.1 for the correction", "known_error": "Twenty donors' levels were 0.15 eV from measured ones on average, but the seven deeper than 0.1 eV were 0.4 off and the worst 1.4; formation energies were 0.5 eV off for Schottky and Frenkel pairs, nearly all in halides, and a like calculation of neutral oxygen vacancies was 0.8 eV off."}, "notes": ["Charges from +1 to −1 were calculated, in a supercell of 48 atoms whose images lie 10.0 Å apart. There, at one mean-value k-point, away from Γ, VASP relaxed eight defect structures with PBEsol, and then, with r²SCAN, the best at each charge that the defect held. A relaxation stops, often at its first step in the second functional, once it is predicted to gain under 4 meV more in the first or 8 meV in the second, and that gain is counted. One that runs out of steps may have up to 50 meV left. The size correction (after Kumagai and Oba) uses a static permittivity of 8.3.", "The remaining notes are on the crystal's structure and ground state.", "r²SCAN puts Cu's and Ag's filled d levels too high, so such a compound's gap is typically 0.6 to 1.1 eV too narrow, and can close."], "caution": "Some of these results are doubtful; see the notes after them.", "values": {"host_band_gap_eV": 3.08, "stable_charges": null, "transition_levels": [{"charges": "+1/0", "above_valence_band_eV": null, "below_conduction_band_eV": null}, {"charges": "0/-1", "above_valence_band_eV": null, "below_conduction_band_eV": null}], "formation_energy_with_fermi_level_at_valence_band_top_eV": {"+1": -0.95, "0": null, "-1": 4.23}, "formation_energy_with_fermi_level_in_mid_gap_eV": null, "growth_for_these_energies": {"favours_the_defect": "most", "chemical_potentials_from_elements_at_0_K_eV": {"In": -0.15, "Zn": -0.71}, "in_equilibrium_with": ["solid CuAlS₂ from the Materials Project", "solid InS from the Materials Project"]}, "unpaired_electrons": {"+1": 0, "0": 1, "-1": 0}}, "structure": {"cell": {"a": 5.343, "c": 10.63}, "sites": [["Cu", "2a", 0, 0, 0], ["Zn", "4d", 0, 0.5, 0.25], ["Al", "2b", 0, 0, 0.5], ["S", "8i", 0.2463, 0.2463, 0.3786]], "relaxed_in": "r²SCAN", "starting_structure": "a calculated one, made by putting other elements into a structure from the Materials Project or the Crystallography Open Database and relaxing it with the learned potential PET-OMat"}, "ground_state": {"method": "r²SCAN", "program": "our DFT code", "energy_above_hull_meV_per_atom": 1, "magnetic_order": "none"}, "notes_on_the_results": {"notes": ["Aligned by the mean electrostatic potential, HSE06's valence-band top lies 0.75 eV below r²SCAN's, and its conduction-band bottom 0.12 eV above r²SCAN's, whose gap is 2.21 eV with the supercell's settings. Unless it is said below, a deep level stays put while those edges move, so its depth changes by that edge's shift.", "The charges' crossing (+1/−1) lies 2.59 eV above the valence-band top.", "At a charge of +1, it has 4 S at 2.46 Å, where Zn had 4 S at 2.33 Å. At a charge of −1, it has 4 S at 2.63 to 2.95 Å, 1 Zn at 3.02 Å and 1 Al at 3.07 Å, where Zn had 4 S at 2.33 Å, and lies 0.8 Å off the site. At a charge of 0 the defect has the localised electron. 39% of its orbital is on one In, with 48% in all on four S nearby. The In's 4 bonds to S, of 2.46 Å, lengthen by 0.16 Å.", "The following capture's numbers are only for information, and aren't settled, since the energy of one of its two charges isn't. At a charge of 0 the defect can capture a hole from the valence-band top, which frees 2.18 eV. The atoms then move, by 2.3 amu^½ Å in mass-weighted distance, and give 0.65 eV to phonons, so the emission peaks at 1.53 eV. Of that relaxation, 0.11 eV is the correction for the cell's size, mostly for the ions' polarisation beyond it. The motion and its forces are only those within the cell. By the forces that set off that motion, the phonons' mean energy is 35 meV, and so the Huang–Rhys factor is 19. That makes the band 0.36 eV wide at half its height in the cold, and 0.46 eV at 300 K. The two states' parabolas cross 0.89 eV up, which is the classical barrier to capture without light. Any error in HSE06's gap passes into these energies.", "At a charge of 0 the electron is loosely trapped. In our tests such ones came out up to 1.1 eV deeper than in HSE06, so that charge's energy and levels aren't settled. That charge may be the lowest in mid-gap, so the energy there isn't settled.", "These numbers aren't settled, and are only for information. The charges that came out stable are +1, 0 and −1. With the Fermi level at the valence-band top, the formation energy came out at 1.24 eV at a charge of 0. A localised carrier's energy is from an orbital of the distorted cell without it, and moves with its band edge from r²SCAN to HSE06. Counted from the valence-band top, the runs put the level (+1/0) at 2.18 eV and the level (0/−1) at 2.99 eV. In mid-gap the formation energy came out at 0.59 eV.", "With the Fermi level less than 0.95 eV above the valence-band top its energy is below zero, so it would form until it had pushed the Fermi level back.", "Only the nearest neighbours are listed, so longer bonds may be left out. HSE06 often makes so wide a gap too narrow, by a few tenths of an eV or, in the widest, by over 2 eV, so levels may lie further from one edge or both than is given, and one just inside the true gap may be missed. The edges' error also passes into the formation energies of charged states, and of those with a shallow or localised carrier."]}, "run_times": {"this_property": ["Our DFT code, r²SCAN single point (8 atoms, 75 k-points): 4 s on 4 vCPUs (AMD EPYC).", "Our DFT code, HSE06 single point (8 atoms, 75 k-points): 24 s on 16 vCPUs (AMD EPYC).", "Our DFT code, r²SCAN single point with band energies (8 atoms, 147 k-points, bands at 4 k-points): 7 s on 4 vCPUs (AMD EPYC).", "Our DFT code, r²SCAN DFPT Γ-point phonons, permittivity and Born charges with their ground state (8 atoms, 5×5×5 k-mesh, further k-points of its own for the field's response): 45 s on 4 vCPUs (AMD EPYC 9R45).", "pydefect, finite-size charge corrections, 12 runs: 2 to 3 s each on 4 vCPUs (AMD EPYC), summing to 34 s.", "Its runs, timed or not, include those on the perfect crystal, and any on an element, but not those behind its hull of competing phases."]}}